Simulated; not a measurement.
{"formula": "CaRhP", "space_group": "P2_1/c", "property": "relaxed structure and formation energy", "method": {"name": "r²SCAN", "program": "dft", "known_error": "On compounds other than oxides and halides in our tests, it missed measured formation enthalpies by 0.06 eV per atom and volumes by 1.6% on average. Its competing phases and elements may have used any of our builds. Put on one zero, their energies agreed within 0.13 meV per atom in nine of ten, but about one magnetic run in fifty ended in another state."}, "notes": ["A learned potential took the relaxation's first steps, and DFT finished it. No distortion of lower symmetry was looked for, except any that an order of spins or orbitals brings, so the crystal may be unstable against one.", "The hull is built from a list of measured and predicted phases of these elements, in the same method. Most of those were relaxed by a learned potential and then loosely by DFT, which in a few left the potential's cell as it was.", "In our tests the cohesive energies of 22 transition metals missed by 0.4 eV per atom on average, and a compound carries its elements' errors in proportion.", "The states at the Fermi level are averaged over about 0.1 eV.", "The formation energy is relative to fcc Ca, fcc Rh and black P (measured enthalpies usually start from red P or else from white P, which lies higher)."], "values": {"formation_energy_eV_per_atom": -1.127, "energy_above_hull_meV_per_atom": 31, "cohesive_energy_eV_per_atom": 4.76, "band_gap_eV": 0.0, "states_at_fermi_level_per_eV_per_atom": 0.28, "unenhanced_sommerfeld_coefficient_mJ_per_K2_per_mol_of_atoms": 0.67, "density_g_per_cm3": 5.02, "volume_Å3_per_atom": 19.17, "magnetic_order": "none", "dimensions_of_bonding": 3, "is_polar": false, "nearest_neighbours_Å": {"Rh–P": 2.25, "Ca–Rh": 2.99}, "neighbours": {"Ca": "6 Rh at 2.99 to 3.39 Å, 6 P at 3.04 to 3.26 Å and 3 Ca (2 at 3.61 and 1 at 3.65 Å)", "Rh": "3 P (1 at 2.25, 1 at 2.28 and 1 at 2.32 Å), 1 Rh at 2.79 Å and 6 Ca at 2.99 to 3.39 Å", "P": "3 Rh (1 at 2.25, 1 at 2.28 and 1 at 2.32 Å) and 6 Ca at 3.04 to 3.26 Å"}, "lowest_mixture_of_other_formulas": [{"formula": "Ca5Rh19P12", "space_group": "P-62m", "share_of_atoms": 0.462, "formation_energy_eV_per_atom": -1.03, "structure_is_from": "the Materials Project"}, {"formula": "Ca3Rh2P2", "space_group": "Pbcm", "share_of_atoms": 0.314, "formation_energy_eV_per_atom": -1.096, "structure_is_from": "Alexandria"}, {"formula": "Ca3P2", "space_group": "C2/m", "share_of_atoms": 0.224, "formation_energy_eV_per_atom": -1.334, "structure_is_from": "OQMD"}], "energy_above_that_mixture_meV_per_atom": -8}, "structure": {"cell": {"a": 5.928, "b": 5.738, "c": 7.519, "beta": 115.9}, "sites": [["Ca", "4e", 0.1919, 0.1347, 0.3676], ["Rh", "4e", 0.3955, 0.5997, 0.3119], ["P", "4e", 0.2663, 0.6529, 0.5534]], "relaxed_in": "r²SCAN", "before_relaxation": {"source": "a calculated one from the Open Quantum Materials Database", "space_group": "P2_1/c", "cell": {"a": 5.937, "b": 5.734, "c": 7.563, "beta": 115.71}, "sites": [["Ca", "4e", 0.1927, 0.1329, 0.3691], ["Rh", "4e", 0.3953, 0.6004, 0.3109], ["P", "4e", 0.2596, 0.649, 0.5513]]}}, "notes_on_the_results": {"notes": ["Through its 6 P, Ca shares faces with 2 Ca, edges with 7 Ca and 5 Rh, and corners with 10 Ca (Ca–P–Ca 122 to 143°) and 8 Rh. Through its 3 P, Rh shares edges with 5 Ca and 1 Rh, and corners with 8 Ca and 4 Rh (Rh–P–Rh 97 to 132°).", "The crystal lies 31 meV per atom above another structure of this formula, one from OQMD in space group P2_13. That structure has a formation energy of −1.158 eV per atom and 19.5 Å³ per atom, and is listed with 12 atoms in its primitive cell. On its own mesh of k-points, that structure's gap is zero in r²SCAN.", "No lower state came from starting with parallel spins.", "It has no gap, as the valence and conduction bands overlap, by at least 0.61 eV."]}, "run_times": {"relaxation_and_ground_state": ["The learned potential PET-MAD, first guess at the structure, which DFT may not use (12 atoms): 12 s on 4 vCPUs (Intel Xeon).", "r²SCAN single point, 2 runs (12 atoms): 20 s (150 k-points, light settings) and 33 s (40 k-points, spin-polarised) on 4 vCPUs (Intel Xeon).", "r²SCAN single point, 3 runs (12 atoms): from 9 s (420 k-points) to 17 s (150 k-points, spin-polarised, light settings) on 16 vCPUs (Intel Xeon), summing to 35 s.", "r²SCAN relaxation (12 atoms, 180 k-points, 5 steps): 26 s on 16 vCPUs (Intel Xeon).", "r²SCAN single point with band energies, 3 runs (12 atoms, 210 k-points): from 16 s (bands at 25 k-points) to 28 s (bands at 272 k-points) on 16 vCPUs (Intel Xeon), summing to 69 s.", "Together these used 39 vCPU-minutes."]}}